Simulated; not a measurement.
{"formula": "Ag6TiF12", "space_group": "R-3", "property": "magnetic moments under pressure", "method": {"name": "r²SCAN, from cells of slightly less and more volume with the shape and atoms relaxed, at 0 K", "program": "dft", "known_error": "In our tests of r²SCAN on three strongly magnetic metals, the net moment's fall with pressure was within 12% of the measured one in two of them, but three times too small in YFe₂, and in 29 crystals whose d ln m/d ln V was 1 or more, another meta-GGA found no magnetic order in half, and typically differed by a factor of two in the rest."}, "notes": ["The remaining notes are on the crystal's structure and ground state.", "Without a U, r²SCAN can turn an insulating oxide or halide with moments into a metal.", "r²SCAN can give a metal moments that are too large, or that the real one lacks, and can choose the wrong order."], "values": {"log_moment_slope_with_log_volume": -0.01, "hydrostatic_bulk_modulus_GPa": 61.7}, "structure": {"cell": {"a": 10.072, "c": 9.614}, "sites": [["Ag", "18f", 0.0414, 0.2464, 0.65], ["Ti", "3a", 0, 0, 0], ["F", "18f", 0.021, 0.234, 0.3993], ["F", "18f", 0.0558, 0.1742, 0.8899]], "relaxed_in": "r²SCAN", "starting_structure": "a calculated one from the Alexandria database"}, "ground_state": {"method": "r²SCAN", "program": "dft", "energy_above_hull_meV_per_atom": 7, "magnetic_order": "ferromagnetic"}, "notes_on_the_results": {"notes": ["With 2% less and more volume (steps of 0.02 in ln V), and the shape and atoms relaxed, in the same magnetic order, the pressure changes by +1.31 and −1.16 GPa, which is a bulk modulus of 61.7 GPa. Each 1% of volume changes a by 0.39% and c by 0.21%.", "The integral of the spin density's size, which is 0.11 μB per atom, changes by +0.02% when squeezed and by −0.04% when stretched, so d ln m/d ln V is −0.01. The net moment doesn't change.", "The remaining notes are on the crystal's structure and ground state.", "The ground state's Fermi level lies about 0.3 eV below a gap of about 1.8 eV, with 2 holes between them for every 19 atoms."]}, "run_times": {"this_property": ["r²SCAN relaxation in a fixed cell, 7 runs (19 atoms, 320 k-points, spin-polarised): from 34 s (1 step) to 1.7 min (5 steps) on 16 vCPUs (Intel Xeon), summing to 9.2 min."]}}